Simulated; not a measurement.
{"formula": "CsCoAsCl6", "space_group": "C2", "property": "magnetic ground state among collinear orders", "method": {"name": "r²SCAN+U+rVV10 (U = 2.3 eV on Co)", "program": "dft", "known_error": "On oxides and halides with a U in our tests, it told rightly whether a magnet has a net moment or is an antiferromagnet in 158 of 184, missed measured ordered moments by 0.3 μB on average, and gave an order to 10 of 11 that really have none. Its competing phases and elements may have used any of our builds. Put on one zero, their energies agreed within 0.13 meV per atom in nine of ten, but about one magnetic run in fifty ended in another state."}, "notes": ["The moments are spins alone, and a site's is that within a sphere whose radius is about 0.4 of its atom's shortest bond.", "A label such as Cl3 counts that element's sites, in the structure's order.", "The crystal's structure is within 0.1 Å of space group P312.", "In our tests on five chlorides and bromides, the gap in r²SCAN with a U was up to 1.5 eV too narrow.", "With a U, an order of the d orbitals can distort a crystal far more than it really does."], "caution": "Some of these results are doubtful; see the notes after them.", "structure": {"cell": {"a": 6.365, "b": 11.077, "c": 7.816, "beta": 90.04}, "sites": [["Cs", "2a", 0, 0, 0], ["Co", "2b", 0, 0.6671, 0.5], ["As", "2b", 0, 0.334, 0.5], ["Cl", "4c", 0.1287, 0.5033, 0.6833], ["Cl", "4c", 0.177, 0.8161, 0.6805], ["Cl", "4c", 0.1869, 0.1819, 0.6817]], "relaxed_in": "r²SCAN+U+rVV10 (U = 2.3 eV on Co)", "starting_structure": "a calculated one from the Alexandria database"}, "values": {"magnetic_order": "ferromagnetic", "kind_of_order_is_decided_in_this_method": false, "net_moment_μB_per_formula_unit": 3.0, "magnetisation_T": 0.13, "site_moments_μB": {"Co": 2.68, "Cl3": 0.03, "Cl1": 0.03, "Cl2": 0.04}, "list_of_orders": [{"order": "spins opposed in all of the Co–Co pairs at 6.37 Å, half at 6.39 Å and none at 7.82 Å", "energy_meV_per_magnetic_atom": -0.1}, {"order": "spins opposed in all of the Co–Co pairs at 6.37 Å, half at 6.39 Å and all at 7.82 Å", "energy_meV_per_magnetic_atom": -0.1}, {"order": "spins opposed in none of the Co–Co pairs at 6.37 Å, none at 6.39 Å and all at 7.82 Å", "energy_meV_per_magnetic_atom": 0.0}, {"order": "parallel spins", "energy_meV_per_magnetic_atom": 0}]}, "ground_state": {"method": "r²SCAN+U+rVV10", "program": "dft", "energy_above_hull_meV_per_atom": 85}, "notes_on_the_results": {"notes": ["By their coarse meshes of k-points, the list's energies can be several meV off.", "The lowest orders that were compared lie within 1 meV per magnetic atom of each other, so in this method the crystal would order only below about 10 K, if at all, unless other pairs of spins couple more strongly.", "The crystal's relaxation began in space group P312 with 9 atoms in the primitive cell, and didn't keep that symmetry.", "The magnetic order is undecided, since the lowest states are too close to rank with confidence. One of them has opposed spins and no net moment, and the values are for another.", "No state is clearly lower than this one, of those found from seven collinear starts. The list's distances and energies, per Co, are from rougher runs with fewer k-points, on the structure relaxed from parallel spins. With the full k-points, and relaxed only where that promised a gain, the best other state lies 0.1 meV per Co lower. That is so slight that parallel spins are shown by convention. In the rougher runs, an opposed order at +0.1 meV per Co has a gap in r²SCAN+U+rVV10 that is 0.09 eV wider than parallel spins'. The list leaves out further states, from +0.1 up.", "The electrons with a U may settle in several states, and this is the lowest that a search found in this cell. The orbitals with a U have less symmetry than the starting structure, and the atoms were free to follow. A run that starts from free atoms' orbitals, with high parallel spins, ends instead in a metal. That lies 98 meV per atom above the lowest state that a search of the orbitals finds, with both on a starting guess that a learned potential had relaxed and DFT hadn't."]}}